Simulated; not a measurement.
{"formula": "Cs2SiH5F", "space_group": "I4mm", "property": "Bader charges", "method": {"name": "r²SCAN, with Bader's analysis of the density", "program": "our DFT code", "known_error": "In our tests on over 100 crystals, our DFT code's and VASP's mean charges of an element differed by 0.01 e in the median, and by about 0.3 e at most, in perchlorates, where our DFT code's match a calculation with all the electrons."}, "notes": ["A Bader charge is not an oxidation state: in a salt it's usually smaller, and in an alloy it also counts how the atoms share the space.", "Our own script averages the atoms' charges, and gives any maximum of the density on a bond between two like atoms of a non-metal or metalloid to those atoms.", "The remaining notes are on the crystal's structure and ground state.", "The gap in r²SCAN is typically 20 to 30% too narrow, by our tests."], "values": {"mean_charges_e": {"Cs": 0.85, "Si": 2.9, "H": -0.74, "F": -0.91}, "mean_basin_volumes_Å3": {"Cs": 36.5, "Si": 4.1, "H": 12.0, "F": 15.6}}, "structure": {"cell": {"a": 6.086, "c": 8.633}, "sites": [["Cs", "4b", 0, 0.5, 0], ["Si", "2a", 0, 0, 0.2408], ["H", "2a", 0, 0, 0.0573], ["H", "8c", 0.1847, 0.1847, 0.243], ["F", "2a", 0, 0, 0.4472]], "relaxed_in": "r²SCAN", "starting_structure": "a calculated one from the Alexandria database"}, "ground_state": {"method": "r²SCAN", "program": "our DFT code", "energy_above_hull_meV_per_atom": 0, "magnetic_order": "none"}, "notes_on_the_results": {"notes": ["The basins leave out 4% of the cell, where the density is under 0.001 electrons per bohr³."]}, "run_times": {"this_property": ["Our DFT code, r²SCAN single point with Bader charges (9 atoms, 6×6×6 k-mesh): 12 s on 4 vCPUs (Intel Xeon)."]}}